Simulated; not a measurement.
{"formula": "SiSe2", "space_group": "Ibam", "property": "Seebeck coefficient against doping and temperature", "of": {"carriers": "holes"}, "method": {"name": "Boltzmann equation at a constant relaxation time, on r²SCAN's bands with spin–orbit coupling and without rVV10", "program": "The DFT code and BoltzTraP2 26.3.1", "known_error": "In our only tests with gaps over 1 eV in r²SCAN, on three oxides and TiCoSb, whose gaps reach 2.2 eV, it fell short of all 14 measured coefficients, typically by a third."}, "notes": ["BoltzTraP2 interpolated the bands from 182 k-points that symmetry leaves distinct, and misses further points near the edges by about 1 meV.", "Each mass is that of one parabolic band with as many holes and the same conductivity or Seebeck coefficient.", "The values without an axis are for grains of all orientations side by side.", "While one sign of carrier conducts, the coefficient depends on how the relaxation time changes with energy, and not on its length. The second set of values has scattering in proportion to the density of states, which in doped crystals missed measurements by more, nearly always falling short, and sometimes had the wrong sign.", "The highest power factor is sought among the dopings of 10¹⁷ to 10²¹ per cm³ that give the coefficient the carriers' own sign, and leave the Fermi level within 0.5 eV of the gap.", "Doping only moves the Fermi level in the static crystal's bands, which is crude at 10²¹ per cm³. Phonon drag and polarons are left out, and whether the crystal can be so doped or so heated isn't calculated.", "The remaining notes are on the crystal's structure and ground state.", "A real form can lie above another if it is made at high pressure or temperature. DFT can also misrank two forms, as r²SCAN puts rutile above anatase, and hcp Co above bcc.", "The gap in r²SCAN+rVV10 is typically 20 to 30% too narrow, by our tests."], "caution": "The crystal's structure or ground state is in some doubt; see the notes after the results.", "structure": {"cell": {"a": 5.998, "b": 9.571, "c": 5.849}, "sites": [["Si", "4a", 0, 0, 0.25], ["Se", "8j", 0.2146, 0.1244, 0]], "relaxed_in": "r²SCAN+rVV10", "starting_structure": "a measured one from the Crystallography Open Database"}, "values": {"net_doping_per_cm3": [1e+18, 1e+19, 1e+20, 1e+21], "seebeck_coefficient_microvolt_per_K": {"300 K": [611, 414, 224, 72], "600 K": [699, 501, 304, 121], "900 K": [740, 542, 344, 151]}, "seebeck_coefficient_with_scattering_by_density_of_states_microvolt_per_K": {"300 K": [548, 352, 169, 58], "600 K": [654, 456, 263, 101], "900 K": [705, 507, 311, 127]}, "seebeck_coefficient_by_axis_microvolt_per_K": {"a": {"300 K": [612, 414, 224, 68], "600 K": [694, 495, 299, 112], "900 K": [731, 532, 334, 140]}, "b": {"300 K": [582, 384, 193, 60], "600 K": [674, 476, 281, 117], "900 K": [729, 531, 334, 154]}, "c": {"300 K": [621, 424, 234, 78], "600 K": [709, 511, 315, 129], "900 K": [750, 551, 353, 159]}}, "conductivity_over_relaxation_time_1e18_per_ohm_m_s": {"300 K": [0.018, 0.18, 1.8, 16], "600 K": [0.016, 0.16, 1.6, 15], "900 K": [0.015, 0.15, 1.5, 14]}, "conductivity_over_relaxation_time_by_axis_1e18_per_ohm_m_s": {"a": {"300 K": [0.023, 0.23, 2.3, 19], "600 K": [0.02, 0.2, 2.0, 18], "900 K": [0.018, 0.18, 1.8, 16]}, "b": {"300 K": [0.0079, 0.079, 0.72, 4.2], "600 K": [0.0056, 0.055, 0.53, 4.2], "900 K": [0.0047, 0.046, 0.46, 4.0]}, "c": {"300 K": [0.024, 0.24, 2.4, 23], "600 K": [0.023, 0.23, 2.3, 22], "900 K": [0.022, 0.22, 2.2, 21]}}, "fermi_level_below_the_valence_band_top_eV": {"300 K": [-0.12, -0.06, 0.01, 0.13], "600 K": [-0.3, -0.18, -0.05, 0.11], "900 K": [-0.49, -0.31, -0.13, 0.09]}, "conductivity_mass_in_electron_masses": {"300 K": [1.5, 1.5, 1.6, 1.8], "600 K": [1.7, 1.7, 1.7, 1.9], "900 K": [1.9, 1.9, 1.9, 2.0]}, "seebeck_mass_in_electron_masses": {"300 K": [2.5, 2.5, 2.5, 2.5], "600 K": [2.5, 2.5, 2.4, 2.3], "900 K": [2.2, 2.2, 2.2, 2.1]}, "highest_power_factor_over_relaxation_time_1e10_W_per_m_K2_s": {"300 K": 11, "600 K": 24, "900 K": 32}, "doping_at_that_power_factor_per_cm3": {"300 K": 3e+20, "600 K": 6e+20, "900 K": 7e+20}, "seebeck_coefficient_at_that_power_factor_microvolt_per_K": {"300 K": 141, "600 K": 162, "900 K": 176}, "gap_of_these_bands_eV": 2.05}, "ground_state": {"method": "r²SCAN+rVV10", "program": "dft", "energy_above_hull_meV_per_atom": 15, "magnetic_order": "none"}, "notes_on_the_results": {"notes": ["The bands have a gap of 2.05 eV, against a gap of 2.04 eV without spin–orbit coupling.", "Within 0.3 eV of their top, the valence bands have maxima at a point near k = (0.6, 0, 0) (2 valleys). Here k is in the reciprocal axes of the conventional cell. Valleys with a barrier of under 15 meV between them count as one.", "The remaining notes are on the crystal's structure and ground state.", "The crystal lies 15 meV per atom above another structure of this formula, one built by analogy with a form of SiS₂, in space group P2_1/c, whose strongest bonds, judged by their lengths, form layers."]}, "run_times": {"this_property": ["r²SCAN single point, 2 runs (6 atoms): 6 s (72 k-points) and 6 s (245 k-points) on 4 vCPUs (AMD EPYC).", "r²SCAN single point with band energies, 2 runs (6 atoms, 72 k-points): 5 s (bands at 11 k-points) and 7 s (bands at 78 k-points) on 4 vCPUs (AMD EPYC).", "r²SCAN+SOC single point with band energies, 3 runs (6 atoms, 72 k-points): from 10 s (bands at 27 k-points) to 24 s (bands at 147 k-points) on 16 vCPUs (AMD EPYC), summing to 57 s.", "BoltzTraP2, band interpolation and Boltzmann transport (6 atoms, 6 bands, 182 irreducible k-points): 8 s on 4 vCPUs (AMD EPYC).", "BoltzTraP2, band interpolation and search for valleys (6 atoms, 6 bands, 182 irreducible k-points): 3 s on 4 vCPUs (AMD EPYC).", "Together these used 18 vCPU-minutes."]}}